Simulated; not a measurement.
{"formula": "YAl3N4", "space_group": "Cm", "property": "a dopant's or impurity's charge states, levels and formation energy", "of": {"defect": "V on Y's site"}, "series": ["Guests on Y's site in YAl3N4 (Cm)", "V on Y's site in different crystals"], "results": {"r²SCAN": {"method": {"name": "r²SCAN supercell at one k-point, searched from several starting structures in PBEsol, corrected for its size, and set against HSE06's band edges, with the energies of the states that are stable or nearly so from a larger supercell of 144 atoms", "program": "VASP 6.6.1 for the supercells and the alignment of the band edges, and our DFT code for the host's permittivities, gap in HSE06 and competing phases, with our own scripts for the search, the relaxations and the size correction", "known_error": "As it's run here, against 45 measured levels of 3d metals on a site (19 in Si or Ge), this method was 0.21 eV off on average, or 17% of the gap (101% at worst), and mostly too high, where guessing mid-gap is 24% off. Any that it didn't find in the gap (8) count as at its edge. That missed our pass mark, since it often mistook the change from one guest to another. As it's run here, 30 levels of 3d metals were 0.19 eV from measured ones on average, or 22% of their mean depth, and mostly too high. Any that it didn't find in the gap (1) count as at its edge. The tests of the method as it's run here weren't blind: the calculation, and our rules for which values count, were refined after results on those cases had been seen, though nothing was fitted to them. With earlier builds and no larger supercell, a blind test passed our mark on 28 levels of Ti to Cu, nearly all in tetrahedral semiconductors, whose depths were 0.18 eV from measured ones on average (21% of the mean depth), though both in gaps of over 3.5 eV were 0.8 eV too high. Formation energies were checked only for 8 interstitial 3d metals in Si, and were 0.43 eV (16%) from measured ones on average, and mostly too low.", "formation_energies": "They are VASP's, all lowered by 0.14 eV, which is our DFT code's difference from it on single points at a charge of +1, each with its own elements. That is because VASP's PAW files here are lighter."}, "values": {"host_band_gap_in_HSE06_eV": 3.71, "stable_charges": [2, 1, 0], "transition_levels": [{"charges": "+2/+1", "above_valence_band_eV": 1.68, "below_conduction_band_eV": 2.03}, {"charges": "+1/0", "above_valence_band_eV": 2.69, "below_conduction_band_eV": 1.02}], "formation_energy_with_fermi_level_at_valence_band_top_eV": {"+2": -5.18, "+1": -3.5, "0": -0.82, "-1": 3.14}, "formation_energy_with_fermi_level_in_mid_gap_eV": -1.65, "growth_for_these_energies": {"favours_the_defect": "most", "chemical_potentials_from_elements_at_0_K_eV": {"V": -0.57, "Y": -1.79}, "in_equilibrium_with": ["the phases into which the crystal would decompose, in its place", "solid VN from the Materials Project", "solid YN from the Materials Project"]}, "unpaired_electrons": {"+2": 0, "+1": 1, "0": 2}}, "bader_charges": {"method": "Bader's partition of r²SCAN's density in our DFT code, on VASP's structures and spins, in units of e. They are usually much smaller than formal charges.", "by_the_cell's_charge": {"+2": {"guest": 1.99, "atom_that_it_replaces": 1.93, "nearest_neighbours": [{"element": "N", "count": 4, "mean_charge": -1.96, "in_the_perfect_crystal": -2.27}]}, "+1": {"guest": 1.84, "atom_that_it_replaces": 1.93, "nearest_neighbours": [{"element": "N", "count": 4, "mean_charge": -2.09, "in_the_perfect_crystal": -2.27}]}, "0": {"guest": 1.64, "atom_that_it_replaces": 1.93, "nearest_neighbours": [{"element": "N", "count": 4, "mean_charge": -2.2, "in_the_perfect_crystal": -2.27}]}}}, "second_code": {"method": "Our DFT code repeated the stable states in r²SCAN as single points on VASP's structures and spins, with its own PAW files and its own energies of the elements. It then searched each for a lower electronic state, with the spin free and the atoms held. The structures, the band edges, any change in a larger supercell and any hydrogen-like estimate are taken from the first calculation, so those aren't checked.", "levels_above_valence_band": {"(+2/+1)": {"VASP_eV": 1.68, "dft_eV": 1.72, "difference_as_percent_of_the_gap": 1.2}, "(+1/0)": {"VASP_eV": 2.69, "dft_eV": 2.73, "difference_as_percent_of_the_gap": 1.2}}, "formation_energy_from_the_elements_in_mid_gap": {"VASP_eV": -0.3, "dft_eV": -0.44, "difference_as_percent": -45.2}, "search_by_charge": {"+2": "It found no state more than 0.05 eV lower.", "+1": "It found no state more than 0.05 eV lower.", "0": "It found no state more than 0.05 eV lower."}}, "g0w0": {"method": "Our DFT code ran G₀W₀ from r²SCAN, without spin–orbit coupling, on the host's own cell, with a k-mesh of 4×3×4, and on the defect's closed shells, with the supercell's 72 sites and one k-point. A closed shell's quasiparticle gives the level with the atoms held, and our own code corrects that for the cell's size, taking its charge as a point. VASP's energy of the relaxation that follows is added where an electron leaves, and subtracted where one arrives. A level that takes several electrons at once is the mean of its steps. These levels weren't converged in the cell's size or checked against measurements, and a d or f level can depend strongly on the functional from which G₀W₀ starts.", "host's_gap_eV": 4.09, "levels": {"(+2/+1)": {"r²SCAN's_level_as_percent_of_HSE06's_gap": 45, "G₀W₀'s_level_above_its_valence_band_eV": 1.64, "as_percent_of_its_gap": 40, "steps": [{"from_charge": 2, "to_charge": 1, "G₀W₀'s_level_with_the_atoms_held_eV": 2.22, "r²SCAN's_relaxation_energy_eV": 0.58}]}}}}, "HSE06": {"method": {"name": "HSE06 supercell at one k-point, with the atoms relaxed from where r²SCAN left them after a search in PBEsol, and corrected for its size, with r²SCAN's changes of energy in a larger supercell of 144 atoms", "program": "Our DFT code, after the semilocal runs in VASP 6.6.1, with our own scripts for the search, the relaxations and the size correction", "known_error": "As it's run here, against 45 measured levels of 3d metals on a site (19 in Si or Ge), this method was 0.18 eV off on average, or 16% of the gap (101% at worst), where guessing mid-gap is 24% off. Any that it didn't find in the gap (7) count as at its edge. That missed our pass mark, since it often mistook the change from one guest to another. As it's run here, 30 levels of 3d metals were 0.18 eV from measured ones on average, or 21% of their mean depth. Any that it didn't find in the gap (5) count as at its edge. The tests of the method as it's run here weren't blind: the calculation, and our rules for which values count, were refined after results on those cases had been seen, though nothing was fitted to them."}, "values": {"host_band_gap_eV": 3.73, "stable_charges": [2, 1, 0], "transition_levels": [{"charges": "+2/+1", "above_valence_band_eV": 1.32, "below_conduction_band_eV": 2.41}, {"charges": "+1/0", "above_valence_band_eV": 2.42, "below_conduction_band_eV": 1.31}], "capture_of_a_carrier": {"charge_before": 2, "captures": "electron", "zero_phonon_line_eV": 2.41, "relaxation_energy_eV": 0.74, "mean_phonon_energy_meV": 97, "huang_rhys_factor": 7.7, "classical_barrier_to_nonradiative_capture_eV": 0.94, "emission_peak_if_radiative_eV": 1.67, "emission_width_at_300_K_eV": 0.65}}}, "DD-RSH-CAM": {"method": {"name": "DD-RSH-CAM supercell at one k-point, with the atoms relaxed from where r²SCAN left them after a search in PBEsol, and corrected for its size, with r²SCAN's changes of energy in a larger supercell of 144 atoms", "program": "Our DFT code, after the semilocal runs in VASP 6.6.1, with our own scripts for the search, the relaxations and the size correction", "known_error": "As it's run here, against 42 measured levels of 3d metals on a site (19 in Si or Ge), this method was 0.23 eV off on average, or 19% of the gap (89% at worst), where guessing mid-gap is 24% off. Any that it didn't find in the gap (7) count as at its edge. That missed our pass mark, since it often mistook the change from one guest to another. It gave no value for 3 more. As it's run here, 27 levels of 3d metals were 0.44 eV from measured ones on average, or 51% of their mean depth. We count that as a miss. Any that it didn't find in the gap (7) count as at its edge. It gave no value for 3 more, which may be the harder ones. The tests of the method as it's run here weren't blind: the calculation, and our rules for which values count, were refined after results on those cases had been seen, though nothing was fitted to them."}, "values": {"host_band_gap_eV": 4.26, "stable_charges": [2, 1, 0], "transition_levels": [{"charges": "+2/+1", "above_valence_band_eV": 1.32, "below_conduction_band_eV": 2.94}, {"charges": "+1/0", "above_valence_band_eV": 2.41, "below_conduction_band_eV": 1.84}], "capture_of_a_carrier": {"charge_before": 0, "captures": "hole", "zero_phonon_line_eV": 2.41, "relaxation_energy_eV": 0.87, "mean_phonon_energy_meV": 87, "huang_rhys_factor": 9.9, "classical_barrier_to_nonradiative_capture_eV": 0.69, "emission_peak_if_radiative_eV": 1.55, "emission_width_at_300_K_eV": 0.67}}}}, "formation_energy_from_the_elements_in_mid_gap": {"about": "The guest comes from its element at 0 K, and any atom that it replaces returns to its own, so no compound limits their chemical potentials. The Fermi level is in the middle of HSE06's gap, and each method has its own lowest charge there. The elements have r²SCAN's structures and magnetic orders in each method, but for weak moments and moves worth under 0.05 eV, and any change that r²SCAN found in a larger supercell is added in each. Unless it's noted otherwise, the r²SCAN and rev-vdW-DF2 values are VASP's, shifted by our DFT code's difference from it on single points in r²SCAN. The HSE06 value comes from the same code and supercells as its levels, with no dispersion forces. The rev-vdW-DF2 value comes from single points in VASP on r²SCAN's structures and spins, at each charge within 0.5 eV of the lowest in r²SCAN. HSE06's and rev-vdW-DF2's formation energies haven't been checked against measurements. HSE06's value rests on elemental V and Y, and a hybrid is poorly suited to a metal with partly filled d bands.", "r²SCAN": {"program": "VASP, shifted towards our DFT code", "charge": 1, "energy_eV": -0.44}, "HSE06": {"program": "our DFT code", "charge": 1, "energy_eV": -0.77, "by_charge_with_fermi_level_at_valence_band_top_eV": {"+2": -3.95, "+1": -2.64, "0": -0.21}}, "rev-vdW-DF2": {"program": "VASP, shifted towards our DFT code", "charge": 1, "energy_eV": -0.13}, "agreement": {"on_the_sign": "they agree", "spread_eV": 0.64, "spread_as_percent_of_the_mean_size": 143}}, "explaining_quantities": {"about": "These are for the first supercell, and the charges that came out stable, except those whose energy is only an estimate. Each functional relaxes from the last one's structure, and stops once it's predicted to gain under 8 meV more (16 in r²SCAN, after its first step), so distances may be a few hundredths of an Å off its own minimum, or still the last one's. One k-point can split bonds that should be equal, by as much as 6% for a soft centre in a narrow gap, and so a splitting of that size doesn't show a real distortion. A guest's move off its site may be false too. Orbitals are Kohn–Sham ones at the supercell's one k-point, which misses the band edges, and count from that functional's own valence-band top with no correction for the cell's charge, so they aren't transition levels. The nearest atoms needn't all be bonded.", "host_band_edges_on_r²SCAN's_structure_with_the_mean_potentials_aligned": {"r²SCAN": {"valence_band_top_eV": 0.0, "conduction_band_bottom_eV": 2.99}, "HSE06": {"valence_band_top_eV": -0.67, "conduction_band_bottom_eV": 3.04}}, "host_static_permittivity_in_r²SCAN_principal_values": [9.7, 9.8, 11.6], "r²SCAN": {"moments_and_shares": "within VASP's atomic spheres", "nearest_atoms_of_the_replaced_atom_Å": {"N": [2.13, 2.13, 2.2, 2.21]}, "by_charge": {"+2": {"no_atom_moved_in_this_functional": true, "nearest_atoms_Å": {"N": [1.8, 1.8, 1.87, 1.88]}, "guest_off_its_site_Å": 0.03, "largest_move_of_a_host_atom_Å": 0.34, "the_cell's_moment_μB": 0, "highest_filled_orbital": {"eV": -0.12, "percent_on_the_guest": 0}, "lowest_empty_orbital": {"eV": 1.72, "percent_on_the_guest": 83}}, "+1": {"no_atom_moved_in_this_functional": true, "nearest_atoms_Å": {"N": [1.86, 1.86, 1.94, 1.95]}, "guest_off_its_site_Å": 0.02, "largest_move_of_a_host_atom_Å": 0.28, "the_cell's_moment_μB": 1, "moment_on_the_guest_μB": 0.97, "highest_filled_orbital": {"eV": 1.36, "percent_on_the_guest": 82}, "lowest_empty_orbital": {"eV": 2.3, "percent_on_the_guest": 77}}, "0": {"nearest_atoms_Å": {"N": [1.95, 1.95, 2.01, 2.01]}, "guest_off_its_site_Å": 0.05, "largest_move_of_a_host_atom_Å": 0.21, "the_cell's_moment_μB": 2, "moment_on_the_guest_μB": 1.75, "highest_filled_orbital": {"eV": 2.15, "percent_on_the_guest": 78}, "lowest_empty_orbital": {"eV": 3.45, "percent_on_the_guest": 69}}}}, "HSE06": {"moments_and_shares": "Hirshfeld's and Voronoi's, in our DFT code", "nearest_atoms_of_the_replaced_atom_Å": {"N": [2.12, 2.12, 2.19, 2.21]}, "by_charge": {"+2": {"nearest_atoms_Å": {"N": [1.77, 1.77, 1.84, 1.86]}, "guest_off_its_site_Å": 0.04, "largest_move_of_a_host_atom_Å": 0.36, "the_cell's_moment_μB": 0, "highest_filled_orbital": {"eV": -0.12, "percent_on_the_guest": 0}, "lowest_empty_orbital": {"eV": 3.1, "percent_on_the_guest": 68}}, "+1": {"nearest_atoms_Å": {"N": [1.84, 1.84, 1.93, 1.94]}, "guest_off_its_site_Å": 0.02, "largest_move_of_a_host_atom_Å": 0.29, "the_cell's_moment_μB": 1, "moment_on_the_guest_μB": 0.93, "highest_filled_orbital": {"eV": 0.71, "percent_on_the_guest": 61}, "lowest_empty_orbital": {"eV": 3.65, "percent_on_the_guest": 64}}, "0": {"nearest_atoms_Å": {"N": [1.93, 1.93, 2.01, 2.02]}, "guest_off_its_site_Å": 0.02, "largest_move_of_a_host_atom_Å": 0.2, "the_cell's_moment_μB": 2, "moment_on_the_guest_μB": 1.74, "highest_filled_orbital": {"eV": 1.67, "percent_on_the_guest": 62}, "lowest_empty_orbital": {"eV": 4.54, "percent_on_the_guest": 21}}}}, "DD-RSH-CAM": {"moments_and_shares": "Hirshfeld's and Voronoi's, in our DFT code", "nearest_atoms_of_the_replaced_atom_Å": {"N": [2.12, 2.12, 2.19, 2.21]}, "by_charge": {"+2": {"nearest_atoms_Å": {"N": [1.77, 1.77, 1.84, 1.86]}, "guest_off_its_site_Å": 0.04, "largest_move_of_a_host_atom_Å": 0.36, "the_cell's_moment_μB": 0, "highest_filled_orbital": {"eV": -0.12, "percent_on_the_guest": 0}, "lowest_empty_orbital": {"eV": 4.17, "percent_on_the_guest": 67}}, "+1": {"nearest_atoms_Å": {"N": [1.83, 1.83, 1.92, 1.93]}, "guest_off_its_site_Å": 0.02, "largest_move_of_a_host_atom_Å": 0.3, "the_cell's_moment_μB": 1, "moment_on_the_guest_μB": 0.96, "highest_filled_orbital": {"eV": -0.06, "percent_on_the_guest": 14}, "lowest_empty_orbital": {"eV": 4.64, "percent_on_the_guest": 60}}, "0": {"nearest_atoms_Å": {"N": [1.93, 1.93, 2.02, 2.03]}, "guest_off_its_site_Å": 0.02, "largest_move_of_a_host_atom_Å": 0.19, "the_cell's_moment_μB": 2, "moment_on_the_guest_μB": 1.79, "highest_filled_orbital": {"eV": 0.77, "percent_on_the_guest": 45}, "lowest_empty_orbital": {"eV": 5.2, "percent_on_the_guest": 2}}}}}, "structure": {"host": {"relaxed_in": "r²SCAN", "relaxed_by": "our DFT code", "cell": {"a": 11.845, "b": 3.271, "c": 5.736, "beta": 118.34}, "sites": [["Y", "2a", 0, 0, 0], ["Al", "2a", 0.2359, 0, 0.8852], ["Al", "2a", 0.4979, 0, 0.4855], ["Al", "2a", 0.7508, 0, 0.414], ["N", "2a", 0.053, 0, 0.6809], ["N", "2a", 0.3036, 0, 0.2896], ["N", "2a", 0.5731, 0, 0.2669], ["N", "2a", 0.7878, 0, 0.784]], "starting_structure": "an ordered model of a disordered alloy, made by putting other elements into a structure from the Materials Project or the Crystallography Open Database and relaxing it with the learned potential PET-OMat"}, "defect_in_r²SCAN": {"supercell_vectors_Å": [[0.0, -9.812, 0.0], [9.133, 0.0, 5.029], [-8.634, -4.906, 5.067]], "the_16_nearest_atoms_from_the_guest_by_charge_Å": {"+2": [["N", 0.14, 1.35, 1.18], ["N", 0.14, -1.36, 1.18], ["N", -1.64, 0.0, -0.9], ["N", 1.32, -0.01, -1.34], ["Al", 3.13, 0.0, -0.47], ["Al", -1.24, 0.0, -2.95], ["Al", -1.36, 1.58, 2.44], ["Al", -1.35, -1.59, 2.44], ["Y", 0.05, 3.22, 0.02], ["Y", 0.05, -3.23, 0.02], ["Al", 1.92, 1.58, 2.07], ["Al", 1.91, -1.58, 2.08], ["Al", -2.75, 1.68, -0.49], ["Al", -2.75, -1.68, -0.49], ["N", 2.91, 0.0, 1.52], ["Al", 1.35, 1.67, -2.55]], "+1": [["N", 0.13, 1.39, 1.23], ["N", 0.13, -1.39, 1.23], ["N", 1.33, 0.0, -1.41], ["N", -1.7, 0.0, -0.95], ["Al", 3.09, 0.0, -0.49], ["Al", -1.28, 0.0, -2.92], ["Al", -1.35, 1.58, 2.43], ["Al", -1.35, -1.59, 2.43], ["Al", 1.87, -1.58, 2.07], ["Al", 1.87, 1.58, 2.07], ["Y", 0.03, 3.21, 0.02], ["Y", 0.03, -3.21, 0.02], ["Al", -2.75, 1.65, -0.51], ["Al", -2.75, -1.65, -0.51], ["N", 2.89, 0.0, 1.51], ["Al", 1.35, 1.64, -2.55]], "0": [["N", 0.15, -1.46, 1.29], ["N", 0.16, 1.46, 1.29], ["N", 1.39, 0.0, -1.45], ["N", -1.76, 0.0, -0.98], ["Al", 3.1, 0.0, -0.49], ["Al", -1.29, 0.0, -2.89], ["Al", -1.31, -1.58, 2.46], ["Al", -1.31, 1.59, 2.45], ["Al", 1.85, -1.57, 2.09], ["Al", 1.86, 1.57, 2.09], ["Y", 0.04, -3.21, 0.05], ["Y", 0.04, 3.21, 0.05], ["Al", -2.74, 1.63, -0.5], ["Al", -2.74, -1.63, -0.5], ["N", 2.9, 0.0, 1.53], ["Al", 1.37, -1.63, -2.53]]}}}, "notes": {"on all the methods": ["Charges from +2 to −2 were calculated, in a supercell of 72 atoms whose images lie 9.8 Å apart. There, at one mean-value k-point, away from Γ, VASP relaxed 49 defect structures with PBEsol, and then, with r²SCAN, the best at each charge that the defect held. A relaxation stops, often at its first step in the second functional, once it is predicted to gain under 4 meV more in the first or 8 meV in the second (16 after its first step), and that gain is counted. One that runs out of steps may have up to 50 meV left. The size correction (after Kumagai and Oba) uses a static permittivity of 9.7 to 11.6 by axis. Of the structures in PBEsol, 16 began from random distortions, at charges of +2, +1, 0 and −1. Where PBEsol left other forms near the best there, the lowest few were relaxed in r²SCAN too. That stage found no clearly lower state that is counted.", "Only the nearest neighbours are listed, so longer bonds may be left out.", "Every value leaves out spin–orbit coupling, which in r²SCAN hardly changes the host's gap.", "The host was relaxed with its symmetry kept. On a coarser k-mesh that both codes took, VASP's gap with the supercell's PAW files differs from our DFT code's in HSE06 by −0.021 eV (−0.6%), and in DD-RSH-CAM by −0.032 eV (−0.8%).", "DD-RSH-CAM's share of exact exchange comes from the electronic permittivity in r²SCAN, and wasn't made self-consistent. Fitted to the screening in the random-phase approximation on r²SCAN's bands, its inverse range is 1.39 Å⁻¹.", "The search can still miss a lower structure. In 91 settled defects of a random sample, twelve further random starting structures at each charge that they held lowered the least energy at some Fermi level by over 0.1 eV in 11, in r²SCAN's first supercell. The median of those falls was 0.4 eV (17% of the gap), and the largest 1.9 eV. Counting unstable charges too, 27 of 424 states fell by over 0.1 eV. This record's values include no such further random structures.", "To scale any error here, 0.1 eV is 2.7% of this crystal's gap in HSE06. The tests and other runs of ours that the methods' notes cite mostly used earlier builds of the programs."], "on r²SCAN": ["Its formation energy is below zero at every Fermi level, so either the crystal takes up this defect in bulk, or a competing phase that would limit it isn't listed.", "Aligned by the mean electrostatic potential, HSE06's valence-band top lies 0.67 eV below r²SCAN's, and its conduction-band bottom 0.05 eV above r²SCAN's, whose gap is 2.99 eV with the supercell's settings. Unless it is said below, a deep level stays put while those edges move, so its depth changes by that edge's shift.", "With r²SCAN, VASP also relaxed the states that are stable or nearly so in a larger supercell, of 144 atoms whose images lie 12.4 Å apart, and corrected them likewise. That changed their energies by −0.06 eV at +2, −0.06 eV at +1, −0.06 eV at 0 and −0.11 eV at −1. The results include those changes, while the structures and the relaxation that follows a capture are the first cell's. Any other charge takes the change of the nearest one that was repeated. Counting from the valence-band top, the first cell alone gave (+2/+1) at 1.68 eV; (+1/0) at 2.69 eV.", "No negative state was found to be stable in the gap (though the crossing (0/−1) lies only 0.24 eV inside the conduction band).", "At a charge of +2, it has 4 N at 1.80 to 1.88 Å, where Y had 4 N at 2.12 to 2.21 Å. At a charge of +1, with one unpaired electron and 91% of the atoms' spin on one V, it has 4 N at 1.86 to 1.95 Å, where Y had 4 N at 2.12 to 2.21 Å. At a charge of 0, with two unpaired electrons and 95% of the atoms' spin on one V, it has 4 N at 1.95 to 2.01 Å, where Y had 4 N at 2.12 to 2.21 Å.", "These energies put the crystal 276 meV per atom above its competing phases of other formulas, so it is taken as level with them, which narrows the chemical potentials' range or fixes them.", "Of that relaxation, 0.20 eV is the correction for the cell's size, mostly for the ions' polarisation beyond it. The motion and its forces are only those within the cell. By the forces that set off that motion, the phonons' mean energy is 93 meV, and so the Huang–Rhys factor is 6.2. That makes the band 0.54 eV wide at half its height in the cold, and 0.56 eV at 300 K. The two states' parabolas cross 0.92 eV up, which is the classical barrier to capture without light. Any error in HSE06's gap passes into these energies. Stiff modes rule the phonons' mean energy, so the Huang–Rhys factor is a lower bound. This isn't the light of a transition within V's own d or f shells, which wasn't calculated. In our tests of an earlier version of this method in GaN, emission peaks were 0.15 to 0.9 eV too low, or 4 to 26% of its gap.", "Where V has a partly filled d or f shell, its levels are less sure, since r²SCAN misplaces such a shell.", "With the Fermi level at the valence-band top, the formation energy is 7.75 eV at a charge of −2. By these runs that charge is never stable, and in a larger cell the defect may not keep it.", "N₂ is taken as no richer than at 1000 K and 1 bar, and all else is at 0 K. With the Fermi level less than 3.50 eV above the valence-band top its energy is below zero, so it would form until it had pushed the Fermi level back. No growth is in equilibrium with so unstable a crystal. ", "HSE06 often makes so wide a gap too narrow, by a few tenths of an eV or, in the widest, by over 2 eV, so levels may lie further from one edge or both than is given, and one just inside the true gap may be missed. The edges' error also passes into the formation energies of charged states, and of those with a shallow or localised carrier.", "The chemical potentials rest on energies at 0 K in r²SCAN, by our DFT code, of the elements, the host and any competing phases, each relaxed within its symmetry and searched for lower magnetic states in small cells. Those phases were picked from lists of known and predicted crystals by earlier calculations and learned potentials' estimates, so one may have been missed. Unmeasured cells that seem to be only the host with a little of the guest weren't counted.", "The formation energy depends only on the difference between the two chemical potentials, and other pairs may give the same."], "on HSE06": ["Our DFT code then relaxed the perfect cell and five of the defect's structures in HSE06, on the same lattice. The perfect cell's atoms moved by up to 0.01 Å, which gained 0.02 eV, and the defect's structures were given the same moves beforehand. The valence-band top and the gap of 3.73 eV are HSE06's by our DFT code for the crystal's own cell, whose atoms were relaxed likewise, but on a k-mesh and with its symmetry kept. That widened the gap by 0.02 eV.", "At each structure's end our DFT code searched for a lower electronic state, with the net spin free. The atoms were held in that search, so it can miss a state that is lower only once they have moved. For the states that count it found none more than 0.03 eV lower.", "With r²SCAN, VASP also relaxed the states that are stable or nearly so in a larger supercell, of 144 atoms whose images lie 12.4 Å apart, and corrected them likewise. That changed their energies by −0.06 eV at +2, −0.06 eV at +1, −0.06 eV at 0 and −0.11 eV at −1. HSE06 wasn't run in that cell, and its energies at those charges are given the same changes. Any other charge takes the change of the nearest one that was repeated.", "As the Fermi level rises through the gap, the defect's charge goes from +2 to +1, then 0. (+2/+1) lies 1.32 eV above the valence-band top and 2.41 eV below the conduction-band bottom. (+1/0) lies 2.42 eV above the valence-band top and 1.31 eV below the conduction-band bottom. No negative state was found to be stable in the gap (though the crossing (0/−1) lies only 0.19 eV inside the conduction band).", "Counting from the valence-band top, the study from r²SCAN's energies, in HSE06's gap of 3.71 eV on r²SCAN's structure, has (+2/+1) at 1.68 eV; (+1/0) at 2.69 eV.", "At a charge of +2, it has 4 N at 1.77 to 1.86 Å, where Y had 4 N at 2.12 to 2.21 Å. At a charge of +1, with one unpaired electron and 93% of the atoms' spin on one V, it has 4 N at 1.84 to 1.94 Å, where Y had 4 N at 2.12 to 2.21 Å. At a charge of 0, with two unpaired electrons and 87% of the atoms' spin on one V, it has 4 N at 1.93 to 2.02 Å, where Y had 4 N at 2.12 to 2.21 Å.", "The defect's own relaxation in HSE06 gained 0.04 eV at +2, 0.01 eV at +1, 0.02 eV at 0, 0.02 eV at −1 and 0.01 eV at −2.", "At a charge of +2 the defect can capture an electron from the conduction-band bottom, which frees 2.41 eV. The atoms then move, by 1.0 amu^½ Å in mass-weighted distance, and give 0.74 eV to phonons, so the emission peaks at 1.67 eV. Of that relaxation, 0.20 eV is the correction for the cell's size, mostly for the ions' polarisation beyond it. The motion and its forces are only those within the cell. By the forces that set off that motion, the phonons' mean energy is 97 meV, and so the Huang–Rhys factor is 7.7. That makes the band 0.63 eV wide at half its height in the cold, and 0.65 eV at 300 K. The two states' parabolas cross 0.94 eV up, which is the classical barrier to capture without light. Any error in HSE06's gap passes into these energies. Stiff modes rule the phonons' mean energy, so the Huang–Rhys factor is a lower bound. This isn't the light of a transition within V's own d or f shells, which wasn't calculated. This hybrid's light, as it's calculated here, wasn't checked against measurement.", "Where V has a partly filled d or f shell, its levels are less sure, since its starting structures and spins come from semilocal functionals, and a hybrid too can misplace such a shell.", "HSE06 often makes so wide a gap too narrow, by a few tenths of an eV or, in the widest, by over 2 eV, so levels may lie further from one edge or both than is given, and one just inside the true gap may be missed."], "on DD-RSH-CAM": ["Our DFT code then relaxed the perfect cell and five of the defect's structures in DD-RSH-CAM, on the same lattice. The perfect cell's atoms moved by up to 0.01 Å, which gained 0.03 eV, and the defect's structures were given the same moves beforehand. The valence-band top and the gap of 4.26 eV are DD-RSH-CAM's by our DFT code for the crystal's own cell, whose atoms were relaxed likewise, but on a k-mesh and with its symmetry kept. That widened the gap by 0.04 eV. DD-RSH-CAM's share of exact exchange falls from 100% at short range to 20% at long range, which is the inverse of the crystal's electronic permittivity, and is half way between at 0.3 Å.", "At each structure's end our DFT code searched for a lower electronic state, with the net spin free. The atoms were held in that search, so it can miss a state that is lower only once they have moved. For the states that count it found none more than 0.03 eV lower.", "With r²SCAN, VASP also relaxed the states that are stable or nearly so in a larger supercell, of 144 atoms whose images lie 12.4 Å apart, and corrected them likewise. That changed their energies by −0.06 eV at +2, −0.06 eV at +1, −0.06 eV at 0 and −0.11 eV at −1. DD-RSH-CAM wasn't run in that cell, and its energies at those charges are given the same changes. Any other charge takes the change of the nearest one that was repeated.", "As the Fermi level rises through the gap, the defect's charge goes from +2 to +1, then 0. (+2/+1) lies 1.32 eV above the valence-band top and 2.94 eV below the conduction-band bottom. (+1/0) lies 2.41 eV above the valence-band top and 1.84 eV below the conduction-band bottom. No negative state was found to be stable in the gap (though the crossing (0/−1) lies only 0.20 eV inside the conduction band).", "Counting from the valence-band top, the study from r²SCAN's energies, in HSE06's gap of 3.7 eV, has (+2/+1) at 1.68 eV; (+1/0) at 2.69 eV.", "At a charge of +2, it has 4 N at 1.77 to 1.86 Å, where Y had 4 N at 2.12 to 2.21 Å. At a charge of +1, with one unpaired electron and 94% of the atoms' spin on one V, it has 4 N at 1.83 to 1.93 Å, where Y had 4 N at 2.12 to 2.21 Å.", "The defect's own relaxation in DD-RSH-CAM gained 0.08 eV at +2, 0.02 eV at +1, 0.02 eV at 0, 0.04 eV at −1 and 0.01 eV at −2.", "At a charge of 0 the defect can capture a hole from the valence-band top, which frees 2.41 eV. The atoms then move, by 1.0 amu^½ Å in mass-weighted distance, and give 0.87 eV to phonons, so the emission peaks at 1.55 eV. Of that relaxation, 0.22 eV is the correction for the cell's size, mostly for the ions' polarisation beyond it. The motion and its forces are only those within the cell. By the forces that set off that motion, the phonons' mean energy is 87 meV, and so the Huang–Rhys factor is 9.9. That makes the band 0.65 eV wide at half its height in the cold, and 0.67 eV at 300 K. The two states' parabolas cross 0.69 eV up, which is the classical barrier to capture without light. Any error in DD-RSH-CAM's gap passes into these energies. Stiff modes rule the phonons' mean energy, so the Huang–Rhys factor is a lower bound. This isn't the light of a transition within V's own d or f shells, which wasn't calculated. This hybrid's light, as it's calculated here, wasn't checked against measurement.", "Where V has a partly filled d or f shell, its levels are less sure, since its starting structures and spins come from semilocal functionals, and a hybrid too can misplace such a shell."]}, "run_times": ["HSE06 single point, with a search for lower states, in our DFT code, 2 runs (72 atoms): 175 to 737 s each on 8 vCPUs (AMD EPYC, Intel Xeon).", "HSE06 relaxation, with a search for lower states, in our DFT code, 6 runs (72 atoms): 117 to 1,568 s each on 8 vCPUs (AMD EPYC, Intel Xeon).", "HSE06 band edges of the host in our DFT code (8 atoms): 15 s on 16 vCPUs (AMD EPYC).", "HSE06 relaxation of the host's own cell in our DFT code (8 atoms): 34 s on 8 vCPUs (AMD EPYC).", "HSE06 band edges of the host in our DFT code (8 atoms): 35 s on 8 vCPUs (Intel Xeon).", "DD-RSH-CAM single point, with a search for lower states, in our DFT code, 2 runs (72 atoms): 261 to 1,470 s each on 8 vCPUs (AMD EPYC, Intel Xeon).", "DD-RSH-CAM relaxation, with a search for lower states, in our DFT code, 6 runs (72 atoms): 179 to 3,302 s each on 8 vCPUs (AMD EPYC, Intel Xeon).", "DD-RSH-CAM band edges of the host in our DFT code (8 atoms): 25 s on 16 vCPUs (AMD EPYC).", "DD-RSH-CAM relaxation of the host's own cell in our DFT code (8 atoms): 42 s on 8 vCPUs (AMD EPYC).", "DD-RSH-CAM band edges of the host in our DFT code (8 atoms): 39 s on 8 vCPUs (AMD EPYC).", "HSE06 single point of a reference in our DFT code, 2 runs (1 to 2 atoms): 29 to 66 s each on 8 vCPUs (AMD EPYC, Intel Xeon).", "r²SCAN single point, with a search for lower states, in our DFT code, 4 runs (72 atoms): 29 to 115 s each on 8 vCPUs (AMD EPYC, Intel Xeon).", "r²SCAN single point of a reference in our DFT code, 2 runs (1 to 2 atoms): 5 to 10 s each on 8 vCPUs (Intel Xeon).", "G₀W₀ of the host in our DFT code (8 atoms): 34 s on 16 vCPUs (Intel Xeon).", "G₀W₀ of a doped supercell in our DFT code (72 atoms): 58 s on 16 vCPUs (AMD EPYC)."]}